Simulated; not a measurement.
{"formula": "ZnSiF6", "space_group": "P-31c", "property": "effective masses", "method": {"name": "r²SCAN without spin–orbit coupling or phonons, as the bare bands' conductivity masses, averaged over each edge's carriers at 300 K", "program": "The DFT code and BoltzTraP2 26.3.1", "known_error": "We have no test on bands as narrow as its holes', whose masses depend strongly on the functional, and whose real carriers often hop as small polarons, while in our tests the electrons' masses of 12 semiconductors were 8% off HSE06's."}, "notes": ["A carrier's mass is the harmonic mean over directions.", "The distance to the next band is the least at one k-point, among the states within 0.1 eV of the edge.", "Coordinates of k are in the reciprocal axes of the conventional cell.", "The remaining notes are on the crystal's structure and ground state.", "The gap of a halide in r²SCAN is typically 25 to 35% too narrow, by our tests."], "caution": "The crystal's structure or ground state is in some doubt; see the notes after the results.", "structure": {"cell": {"a": 4.743, "c": 8.795}, "sites": [["Zn", "2c", "1/3", "2/3", 0.25], ["Si", "2b", 0, 0, 0], ["F", "12i", 0.0194, 0.3008, 0.1113]], "relaxed_in": "r²SCAN", "starting_structure": "a calculated one from the Alexandria database"}, "values": {"electron_mass_mₑ": 0.58, "electron_masses_by_direction_mₑ": {"in the ab plane": 0.6, "along c": 0.54}, "electron_density_of_states_mass_mₑ": 0.57, "effective_density_of_conduction_states_at_300_K_per_cm3": 1.1e+19, "conduction_bottom_at": "Γ", "distance_to_the_next_conduction_band_eV": 1.63, "hole_mass_mₑ": 5.5, "hole_masses_by_direction_mₑ": {"in the ab plane": 5.7, "along c": 5.3}, "hole_density_of_states_mass_mₑ": 8.6, "effective_density_of_valence_states_at_300_K_per_cm3": 6.3e+20, "valence_top_at": "near k = (0.67, −0.33, 0.07)", "distance_to_the_next_valence_band_eV": 0.01}, "ground_state": {"method": "r²SCAN", "program": "dft", "energy_above_hull_meV_per_atom": 13, "magnetic_order": "none"}, "notes_on_the_results": {"notes": ["The remaining notes are on the crystal's structure and ground state.", "The crystal lies 13 meV per atom above another structure of this formula, one built by analogy with a form of ZnSnF₆, in space group R-3."]}, "run_times": {"this_property": ["r²SCAN single point with band energies, 3 runs (16 atoms, 75 k-points): from 7 s (bands at 1 k-point) to 13 s (bands at 64 k-points) on 4 vCPUs (AMD EPYC), summing to 31 s.", "r²SCAN single point with band energies, 3 runs (16 atoms, 75 k-points): from 6 s (bands at 200 k-points) to 10 s (bands at 320 k-points) on 16 vCPUs (AMD EPYC), summing to 25 s.", "BoltzTraP2, band interpolation and Boltzmann transport (16 atoms, 7 bands, 274 irreducible k-points): 8 s on 4 vCPUs (AMD EPYC).", "Together these used 9.3 vCPU-minutes."]}}